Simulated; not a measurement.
{"formula": "Ca2MgP2", "space_group": "Cmc2_1", "property": "spin–orbit splittings at the band edges", "method": {"name": "r²SCAN with spin–orbit coupling", "program": "dft", "known_error": "In our tests on 11 semiconductors with no atom heavier than tellurium, r²SCAN's split-off energies were typically 5% under the measured ones (in Carrier and Wei, arXiv:cond-mat/0403409), while its gaps are usually too narrow, and its spin splittings have had only one test against measurement (Sakano et al., arXiv:1205.3005)."}, "notes": ["The bands, and so the gap, were made self-consistent with spin–orbit coupling, with no atom moved.", "Coordinates of k are in the reciprocal axes of the conventional cell.", "The remaining notes are on the crystal's structure and ground state.", "The gap in r²SCAN is typically 20 to 30% too narrow, by our tests."], "values": {"r²SCAN_gap_without_the_coupling_eV": 1.76, "r²SCAN_gap_with_the_coupling_eV": 1.74, "valence_top_at": "near k = (0.04, 0.04, 0)", "conduction_bottom_at": "zone-boundary point k = (0, 1, 0)", "valence_spin_splitting_meV": 19, "conduction_spin_splitting_meV": 0, "conduction_spin_splitting_coefficient_α_eV_Å": "under 0.05"}, "structure": {"cell": {"a": 4.175, "b": 15.83, "c": 7.132}, "sites": [["Ca", "4a", 0, 0.0371, 0], ["Ca", "4a", 0, 0.2021, 0.3394], ["Mg", "4a", 0, 0.4029, 0.1541], ["P", "4a", 0, 0.1757, 0.7454], ["P", "4a", 0, 0.44, 0.7952]], "relaxed_in": "r²SCAN", "starting_structure": "a calculated one, made by putting other elements into a structure from the Materials Project or the Crystallography Open Database and relaxing it with the learned potential PET-OMat"}, "ground_state": {"method": "r²SCAN", "program": "dft", "energy_above_hull_meV_per_atom": 0, "magnetic_order": "none"}, "notes_on_the_results": {"notes": ["Without the coupling, neither edge is a threefold level that lies clear of the other bands, so no split-off energy is given.", "Spins at the valence edge: the band's two branches lie 19 meV apart. The edge lies 0.065 Å⁻¹ from Γ, where time reversal makes them meet, and 21 meV higher than the band there. That is more than the splitting, so the edge has been moved by something else, and no linear coefficient describes it.", "Spins at the conduction edge: the band's two branches lie within 1 meV of each other. Near the zone-boundary point k = (0, 1, 0) they have no splitting that is linear in k, or one with a coefficient under 0.05 eV Å."]}, "run_times": {"this_property": ["r²SCAN+SOC single point with band energies (10 atoms, 48 k-points, with a search for the band edges over many further k-points): 47 s on 16 vCPUs (AMD EPYC)."]}}